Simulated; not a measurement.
{"formula": "Sc4Ir2Si", "space_group": "R-3m", "property": "Mössbauer parameters", "of": {"nucleus": "193Ir"}, "method": {"name": "r²SCAN", "program": "dft", "known_error": "These runs use's own PAW data, which differ from the ground state's."}, "notes": ["Spin–orbit coupling is left out, which can move the gradients at and beside Ir. In our tests it moved some heavy elements' by next to nothing, and Bi's in Bi₂Se₃ by over half."], "values": {"sites": {"Ir": {"isomer_shift_mm_per_s": 2.3, "quadrupole_splitting_mm_per_s": -1.01, "Vzz_1e21_V_per_m2": -6.53, "asymmetry": 0, "Vzz_axis": "along c (towards a neighbouring Sc)"}}}, "structure": {"cell": {"a": 4.533, "c": 22.174}, "sites": [["Sc", "6c", 0, 0, 0.1293], ["Sc", "6c", 0, 0, 0.3821], ["Ir", "6c", 0, 0, 0.2532], ["Si", "3a", 0, 0, 0]], "relaxed_in": "r²SCAN", "starting_structure": "a calculated one from the Alexandria database"}, "ground_state": {"method": "r²SCAN", "program": "dft", "energy_above_hull_meV_per_atom": 100, "magnetic_order": "none"}, "notes_on_the_results": {"notes": ["The parameters are for atoms at rest. Velocities are for the γ ray of 73 keV. The splitting has the sign of eQVzz, for the ground level's tabulated quadrupole moment Q of +751 mb (Stone, IAEA, INDC(NDS)-0833, 2021).", "By Löwdin's projections in the DFT code, Ir's d orbitals hold 8.16 electrons, and dxy + dx²−y² − (dxz + dyz)/2 − dz² is +0.01, with z along the axis of Vzz. These counts move charge from anions to cations, so they compare only between sites with like neighbours, and to about 0.03 electron. A positive imbalance makes Vzz more positive, but uneven p orbitals, which aren't counted, often outweigh it.", "The isomer shift is against Ir metal, from the density at the nucleus by a straight line that is fitted to the measured shifts of 7 sites. So few sites make the known error itself unsure, and five of them are complex ions, which we calculated in salts of our own choice."]}, "run_times": {"this_property": ["r²SCAN single point with electric field gradients (7 atoms, 2,916 k-points): 78 s on 4 vCPUs (Intel Xeon).", "r²SCAN single point with electric field gradients on a coarser k-mesh as a check (7 atoms, 1,372 k-points): 53 s on 4 vCPUs (Intel Xeon).", "r²SCAN single point (7 atoms, 864 k-points): 18 s on 4 vCPUs (Intel Xeon).", "Together these used 9.9 vCPU-minutes."]}}